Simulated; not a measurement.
{"material": "amorphous Sr₀.₉Ta₀.₁O₁.₁₅ on 4H-SiC", "family": "amorphous insulators on GaN and silicon carbide", "design": {"channel": "4H-SiC", "host": "Sr", "guest": "Ta", "share": 0.1, "nitrogen": 0}, "what": "one periodic stack of amorphous Sr₀.₉Ta₀.₁O₁.₁₅ and 4H-SiC(0001), with two interfaces", "formula": "Sr39Ta4C120H24O61Si120", "method": "Quenched from the melt with the learned potential PET-MAD, and partly relaxed in r²SCAN with the channel's inner planes held. The barriers use this stack's line-up, HSE06 edges for the channel, and dielectric-dependent PBE0 edges for the vibrating glass. The channel is two mirrored halves, whose backs are capped with hydrogen and face each other across a gap.", "check_against_measurements": {"summary": "Barriers for holes were compared with 18 photoemission values from three groups, mostly of simple oxides on GaN. A change of insulator within one group's values was 0.63 eV off, against 1.03 eV for predicting no change, but among the metal oxides alone it was hardly better than predicting no change. Barriers for electrons failed the same check (1.6 eV off, no better than no change), and oxynitrides, the interface's own dipole and the other properties are unchecked.", "properties": {"barrier for holes": {"bar": "missed, with an error in a change of 0.63 eV, where 0.5 was allowed and predicting no change gives 1.03", "least_change_taken_as_resolved": "0.65 eV"}}, "failed": {"barrier for electrons": "an error in a change of 1.63 eV, against a bar of 0.50 and 1.60 for predicting no change"}}, "known_limit": "Against 12 measured cases on GaN and SiC, ten of this method's conduction edges were within about 0.8 eV, as often high as low. MgO's was about 3 eV too low, and that of an oxide of Al and Ti 1.5 eV too high. So a change in the barrier for electrons between insulators was no better than predicting none.", "caveats": ["By our own rule, a cell is partly crystallised if its cations' strongest Bragg peak is over half a perfect crystal's. Glassy ones have 0.15 to 0.4 of it, and some lie between.", "The hybrid's gaps of these glasses can miss those of real films by about 2 eV either way. Silica's is 9.9 eV against a measured 8.9 (Afanas'ev and Stesmans, 2000), and MgO's barriers on GaN are 2.3 eV for holes and 0.1 for electrons, against a measured 1.2 and 2.8 (Supardan and colleagues, 2019)."], "quench_ps": 13.8, "partly_crystallised": false, "strongest_bragg_peak_of_the_cations": 0.399, "barriers_ev": {"electrons": 0.079, "holes": 1.175}, "r2scan_gap_at_one_k_point_ev": 0.956, "largest_force_left_ev_angstrom": 0.089, "structure_from_learned_potential": {"lattice_angstrom": [[9.228, 5.328, 0.0], [-9.228, 5.328, 0.0], [0.0, 0.0, 51.352]], "sites_fractional": [["Si", 0.0103, 0.505, 0.5358], ["Si", 0.1652, 0.8396, 0.536], ["Si", 0.0016, 0.0069, 0.5349], ["Si", 0.1695, 0.3376, 0.5258], ["Si", 0.3396, 0.671, 0.5348], ["Si", 0.3372, 0.1682, 0.5239], ["Si", 0.4929, 0.4888, 0.5353], ["Si", 0.6703, 0.8352, 0.5351], ["Si", 0.5036, 0.998, 0.534], ["Si", 0.6685, 0.329, 0.5353], ["Si", 0.83, 0.6623, 0.5364], ["Si", 0.834, 0.1666, 0.5344], ["C", 0.1714, 0.6734, 0.5227], ["C", 0.3342, 0.9994, 0.5212], ["C", 0.1693, 0.1692, 0.5202], ["C", 0.336, 0.5027, 0.5208], ["C", 0.5036, 0.8338, 0.5212], ["C", 0.5051, 0.3337, 0.5204], ["C", 0.6623, 0.6609, 0.5232], ["C", 0.8358, 0.002, 0.5215], ["C", 0.668, 0.1658, 0.5213], ["C", 0.837, 0.4984, 0.5232], ["C", 0.9976, 0.8352, 0.523], ["C", 0.0013, 0.3348, 0.5212], ["Si", 0.1669, 0.6684, 0.4856], ["Si", 0.3334, 0.9984, 0.4839], ["Si", 0.1658, 0.1661, 0.4829], ["Si", 0.3348, 0.5021, 0.4839], ["Si", 0.5011, 0.8337, 0.485], ["Si", 0.5028, 0.3349, 0.4837], ["Si", 0.6661, 0.6659, 0.4858], ["Si", 0.8327, 0.9992, 0.4851], ["Si", 0.6672, 0.1662, 0.485], ["Si", 0.8345, 0.5001, 0.4858], ["Si", 0.9982, 0.8325, 0.4858], ["Si", 0.9992, 0.3339, 0.484], ["C", 0.1667, 0.5, 0.4725], ["C", 0.3333, 0.8333, 0.4725], ["C", 0.1667, 1.0, 0.4725], ["C", 0.3333, 0.3333, 0.4725], ["C", 0.5, 0.6667, 0.4725], ["C", 0.5, 0.1667, 0.4725], ["C", 0.6667, 0.5, 0.4725], ["C", 0.8333, 0.8333, 0.4725], ["C", 0.6667, 1.0, 0.4725], ["C", 0.8333, 0.3333, 0.4725], ["C", 0.0, 0.6667, 0.4725], ["C", 0.0, 0.1667, 0.4725], ["Si", 0.1667, 0.5, 0.4356], ["Si", 0.3333, 0.8333, 0.4356], ["Si", 0.1667, 1.0, 0.4356], ["Si", 0.3333, 0.3333, 0.4356], ["Si", 0.5, 0.6667, 0.4356], ["Si", 0.5, 0.1667, 0.4356], ["Si", 0.6667, 0.5, 0.4356], ["Si", 0.8333, 0.8333, 0.4356], ["Si", 0.6667, 1.0, 0.4356], ["Si", 0.8333, 0.3333, 0.4356], ["Si", 0.0, 0.6667, 0.4356], ["Si", 0.0, 0.1667, 0.4356], ["C", 0.1667, 0.6667, 0.4233], ["C", 0.3333, 0.0, 0.4233], ["C", 0.1667, 0.1667, 0.4233], ["C", 0.3333, 0.5, 0.4233], ["C", 0.5, 0.8333, 0.4233], ["C", 0.5, 0.3333, 0.4233], ["C", 0.6667, 0.6667, 0.4233], ["C", 0.8333, 0.0, 0.4233], ["C", 0.6667, 0.1667, 0.4233], ["C", 0.8333, 0.5, 0.4233], ["C", 0.0, 0.8333, 0.4233], ["C", 0.0, 0.3333, 0.4233], ["Si", 0.1667, 0.6667, 0.3866], ["Si", 0.3333, 0.0, 0.3866], ["Si", 0.1667, 0.1667, 0.3866], ["Si", 0.3333, 0.5, 0.3866], ["Si", 0.5, 0.8333, 0.3866], ["Si", 0.5, 0.3333, 0.3866], ["Si", 0.6667, 0.6667, 0.3866], ["Si", 0.8333, 0.0, 0.3866], ["Si", 0.6667, 0.1667, 0.3866], ["Si", 0.8333, 0.5, 0.3866], ["Si", 0.0, 0.8333, 0.3866], ["Si", 0.0, 0.3333, 0.3866], ["C", 1.0, 0.5, 0.3744], ["C", 0.1667, 0.8333, 0.3744], ["C", 0.0, 0.0, 0.3744], ["C", 0.1667, 0.3333, 0.3744], ["C", 0.3333, 0.6667, 0.3744], ["C", 0.3333, 0.1667, 0.3744], ["C", 0.5, 0.5, 0.3744], ["C", 0.6667, 0.8333, 0.3744], ["C", 0.5, 1.0, 0.3744], ["C", 0.6667, 0.3333, 0.3744], ["C", 0.8333, 0.6667, 0.3744], ["C", 0.8333, 0.1667, 0.3744], ["Si", 1.0, 0.5, 0.3375], ["Si", 0.1667, 0.8333, 0.3375], ["Si", 0.0, 0.0, 0.3375], ["Si", 0.1667, 0.3333, 0.3375], ["Si", 0.3333, 0.6667, 0.3375], ["Si", 0.3333, 0.1667, 0.3375], ["Si", 0.5, 0.5, 0.3375], ["Si", 0.6667, 0.8333, 0.3375], ["Si", 0.5, 1.0, 0.3375], ["Si", 0.6667, 0.3333, 0.3375], ["Si", 0.8333, 0.6667, 0.3375], ["Si", 0.8333, 0.1667, 0.3375], ["C", 0.1667, 0.6667, 0.3253], ["C", 0.3333, 0.0, 0.3253], ["C", 0.1667, 0.1667, 0.3253], ["C", 0.3333, 0.5, 0.3253], ["C", 0.5, 0.8333, 0.3253], ["C", 0.5, 0.3333, 0.3253], ["C", 0.6667, 0.6667, 0.3253], ["C", 0.8333, 0.0, 0.3253], ["C", 0.6667, 0.1667, 0.3253], ["C", 0.8333, 0.5, 0.3253], ["C", 0.0, 0.8333, 0.3253], ["C", 0.0, 0.3333, 0.3253], ["H", 0.1667, 0.6667, 0.3044], ["H", 0.3333, 0.0, 0.3044], ["H", 0.1667, 0.1667, 0.3044], ["H", 0.3333, 0.5, 0.3044], ["H", 0.5, 0.8333, 0.3044], ["H", 0.5, 0.3333, 0.3044], ["H", 0.6667, 0.6667, 0.3044], ["H", 0.8333, 0.0, 0.3044], ["H", 0.6667, 0.1667, 0.3044], ["H", 0.8333, 0.5, 0.3044], ["H", 0.0, 0.8333, 0.3044], ["H", 0.0, 0.3333, 0.3044], ["Si", 0.001, 0.4998, 0.997], ["Si", 0.1647, 0.8324, 0.0111], ["Si", 0.0124, 0.9979, 0.999], ["Si", 0.1634, 0.3314, 0.9991], ["Si", 0.3382, 0.6766, 0.9974], ["Si", 0.3332, 0.1697, 0.0081], ["Si", 0.4927, 0.4974, 0.9974], ["Si", 0.6719, 0.8388, 0.9962], ["Si", 0.4986, 0.0076, 0.9993], ["Si", 0.672, 0.3374, 0.9983], ["Si", 0.8376, 0.6653, 0.9985], ["Si", 0.8319, 0.1686, 0.9981], ["C", 0.1686, 0.6672, 0.0119], ["C", 0.332, 0.0018, 0.0143], ["C", 0.1671, 0.1683, 0.0135], ["C", 0.3311, 0.5035, 0.0108], ["C", 0.5044, 0.8401, 0.0107], ["C", 0.502, 0.3354, 0.0118], ["C", 0.666, 0.6659, 0.0097], ["C", 0.841, 0.002, 0.01], ["C", 0.6664, 0.1692, 0.012], ["C", 0.8369, 0.501, 0.0117], ["C", 0.9977, 0.8311, 0.0141], ["C", 0.9994, 0.3348, 0.0115], ["Si", 0.1666, 0.6645, 0.0496], ["Si", 0.3343, 0.0007, 0.0512], ["Si", 0.1655, 0.1674, 0.0501], ["Si", 0.3335, 0.5017, 0.048], ["Si", 0.5021, 0.8345, 0.0479], ["Si", 0.5015, 0.3352, 0.0494], ["Si", 0.6659, 0.6666, 0.0475], ["Si", 0.8343, 0.0002, 0.0477], ["Si", 0.6678, 0.1672, 0.0485], ["Si", 0.8339, 0.4993, 0.0483], ["Si", 0.9974, 0.8325, 0.0504], ["Si", 0.9991, 0.3336, 0.0482], ["C", 0.1667, 0.5, 0.0612], ["C", 0.3333, 0.8333, 0.0612], ["C", 0.1667, 1.0, 0.0612], ["C", 0.3333, 0.3333, 0.0612], ["C", 0.5, 0.6667, 0.0612], ["C", 0.5, 0.1667, 0.0612], ["C", 0.6667, 0.5, 0.0612], ["C", 0.8333, 0.8333, 0.0612], ["C", 0.6667, 1.0, 0.0612], ["C", 0.8333, 0.3333, 0.0612], ["C", 0.0, 0.6667, 0.0612], ["C", 0.0, 0.1667, 0.0612], ["Si", 0.1667, 0.5, 0.0981], ["Si", 0.3333, 0.8333, 0.0981], ["Si", 0.1667, 1.0, 0.0981], ["Si", 0.3333, 0.3333, 0.0981], ["Si", 0.5, 0.6667, 0.0981], ["Si", 0.5, 0.1667, 0.0981], ["Si", 0.6667, 0.5, 0.0981], ["Si", 0.8333, 0.8333, 0.0981], ["Si", 0.6667, 1.0, 0.0981], ["Si", 0.8333, 0.3333, 0.0981], ["Si", 0.0, 0.6667, 0.0981], ["Si", 0.0, 0.1667, 0.0981], ["C", 0.1667, 0.6667, 0.1103], ["C", 0.3333, 0.0, 0.1103], ["C", 0.1667, 0.1667, 0.1103], ["C", 0.3333, 0.5, 0.1103], ["C", 0.5, 0.8333, 0.1103], ["C", 0.5, 0.3333, 0.1103], ["C", 0.6667, 0.6667, 0.1103], ["C", 0.8333, 0.0, 0.1103], ["C", 0.6667, 0.1667, 0.1103], ["C", 0.8333, 0.5, 0.1103], ["C", 0.0, 0.8333, 0.1103], ["C", 0.0, 0.3333, 0.1103], ["Si", 0.1667, 0.6667, 0.1471], ["Si", 0.3333, 0.0, 0.1471], ["Si", 0.1667, 0.1667, 0.1471], ["Si", 0.3333, 0.5, 0.1471], ["Si", 0.5, 0.8333, 0.1471], ["Si", 0.5, 0.3333, 0.1471], ["Si", 0.6667, 0.6667, 0.1471], ["Si", 0.8333, 0.0, 0.1471], ["Si", 0.6667, 0.1667, 0.1471], ["Si", 0.8333, 0.5, 0.1471], ["Si", 0.0, 0.8333, 0.1471], ["Si", 0.0, 0.3333, 0.1471], ["C", 1.0, 0.5, 0.1592], ["C", 0.1667, 0.8333, 0.1592], ["C", 0.0, 0.0, 0.1592], ["C", 0.1667, 0.3333, 0.1592], ["C", 0.3333, 0.6667, 0.1592], ["C", 0.3333, 0.1667, 0.1592], ["C", 0.5, 0.5, 0.1592], ["C", 0.6667, 0.8333, 0.1592], ["C", 0.5, 1.0, 0.1592], ["C", 0.6667, 0.3333, 0.1592], ["C", 0.8333, 0.6667, 0.1592], ["C", 0.8333, 0.1667, 0.1592], ["Si", 1.0, 0.5, 0.1961], ["Si", 0.1667, 0.8333, 0.1961], ["Si", 0.0, 0.0, 0.1961], ["Si", 0.1667, 0.3333, 0.1961], ["Si", 0.3333, 0.6667, 0.1961], ["Si", 0.3333, 0.1667, 0.1961], ["Si", 0.5, 0.5, 0.1961], ["Si", 0.6667, 0.8333, 0.1961], ["Si", 0.5, 1.0, 0.1961], ["Si", 0.6667, 0.3333, 0.1961], ["Si", 0.8333, 0.6667, 0.1961], ["Si", 0.8333, 0.1667, 0.1961], ["C", 0.1667, 0.6667, 0.2084], ["C", 0.3333, 0.0, 0.2084], ["C", 0.1667, 0.1667, 0.2084], ["C", 0.3333, 0.5, 0.2084], ["C", 0.5, 0.8333, 0.2084], ["C", 0.5, 0.3333, 0.2084], ["C", 0.6667, 0.6667, 0.2084], ["C", 0.8333, 0.0, 0.2084], ["C", 0.6667, 0.1667, 0.2084], ["C", 0.8333, 0.5, 0.2084], ["C", 0.0, 0.8333, 0.2084], ["C", 0.0, 0.3333, 0.2084], ["H", 0.1667, 0.6667, 0.2292], ["H", 0.3333, 0.0, 0.2292], ["H", 0.1667, 0.1667, 0.2292], ["H", 0.3333, 0.5, 0.2292], ["H", 0.5, 0.8333, 0.2292], ["H", 0.5, 0.3333, 0.2292], ["H", 0.6667, 0.6667, 0.2292], ["H", 0.8333, 0.0, 0.2292], ["H", 0.6667, 0.1667, 0.2292], ["H", 0.8333, 0.5, 0.2292], ["H", 0.0, 0.8333, 0.2292], ["H", 0.0, 0.3333, 0.2292], ["O", 0.6242, 0.5604, 0.7447], ["Sr", 0.6775, 0.0276, 0.5964], ["Sr", 0.0989, 0.5142, 0.7855], ["O", 0.5987, 0.1439, 0.9152], ["Sr", 0.4068, 0.142, 0.5836], ["Sr", 0.4025, 0.0755, 0.8864], ["O", 0.0592, 0.9898, 0.9693], ["Sr", 0.6, 0.4107, 0.703], ["O", 0.0195, 0.515, 0.9659], ["O", 0.154, 0.1224, 0.7226], ["O", 0.7751, 0.0109, 0.7442], ["Sr", 0.2658, 0.036, 0.6449], ["O", 0.3625, 0.2841, 0.8975], ["O", 0.3544, 0.5739, 0.7966], ["O", 0.9176, 0.9337, 0.6862], ["O", 0.8457, 0.1833, 0.5652], ["O", 0.4792, 0.6098, 0.9075], ["O", 0.6235, 0.9635, 0.8137], ["O", 0.0067, 0.6833, 0.6238], ["O", 0.6464, 0.3143, 0.5663], ["Sr", 0.6561, 0.2113, 0.6527], ["O", 0.4717, 0.4737, 0.9663], ["O", 0.4589, 0.6856, 0.7468], ["Sr", 0.1459, 0.2555, 0.8777], ["O", 0.5371, 0.1185, 0.7326], ["O", 0.1556, 0.1568, 0.6234], ["O", 0.3538, 0.6618, 0.5656], ["Sr", 0.9635, 0.1063, 0.9431], ["O", 0.3543, 0.4493, 0.8565], ["Sr", 0.2508, 0.4859, 0.938], ["O", 0.8253, 0.4406, 0.6855], ["Ta", 0.4854, 0.5574, 0.7695], ["Sr", 0.5355, 0.7779, 0.6562], ["O", 0.2598, 0.6682, 0.6907], ["O", 0.8702, 0.6838, 0.9679], ["O", 0.0346, 0.5019, 0.5669], ["O", 0.5825, 0.6035, 0.6792], ["O", 0.4591, 0.0343, 0.6199], ["Sr", 0.7774, 0.1961, 0.7158], ["Sr", 0.0995, 0.5299, 0.6541], ["Sr", 0.8501, 0.4628, 0.5953], ["O", 0.4521, 0.2411, 0.6673], ["O", 0.8748, 0.2637, 0.6229], ["Sr", 0.5342, 0.6432, 0.5932], ["O", 0.6424, 0.0188, 0.6793], ["Ta", 0.5124, 0.0511, 0.8217], ["O", 0.1523, 0.3003, 0.9686], ["O", 0.9702, 0.6472, 0.8032], ["O", 0.4593, 0.0234, 0.9698], ["O", 0.101, 0.0861, 0.8421], ["Sr", 0.0666, 0.2769, 0.5908], ["O", 0.1764, 0.8703, 0.567], ["O", 0.7442, 0.8291, 0.6264], ["Sr", 0.5108, 0.9126, 0.9356], ["O", 0.284, 0.9102, 0.919], ["Sr", 0.4606, 0.2258, 0.9413], ["Sr", 0.3434, 0.3881, 0.6507], ["O", 0.6454, 0.4706, 0.9075], ["Sr", 0.1373, 0.9041, 0.8193], ["Sr", 0.8254, 0.3373, 0.9324], ["O", 0.6109, 0.2425, 0.8317], ["Sr", 0.3312, 0.1163, 0.754], ["Sr", 0.9506, 0.8588, 0.596], ["Sr", 0.8697, 0.7385, 0.7705], ["Sr", 0.8987, 0.0486, 0.8167], ["O", 0.6808, 0.8465, 0.5663], ["O", 0.8252, 0.6535, 0.5678], ["Sr", 0.0328, 0.6106, 0.715], ["O", 0.0353, 0.3015, 0.9137], ["O", 0.6441, 0.5941, 0.8586], ["Sr", 0.3863, 0.9299, 0.6995], ["O", 0.3393, 0.6022, 0.6264], ["O", 0.6329, 0.6241, 0.7969], ["Ta", 0.0653, 0.9318, 0.709], ["O", 0.1353, 0.3441, 0.6734], ["O", 0.6752, 0.8453, 0.9646], ["O", 0.193, 0.8854, 0.731], ["O", 0.3499, 0.3558, 0.7668], ["Sr", 0.6936, 0.7901, 0.7161], ["O", 0.1398, 0.88, 0.6801], ["Sr", 0.0235, 0.1727, 0.7572], ["Sr", 0.2539, 0.4686, 0.7131], ["Sr", 0.2503, 0.7449, 0.5972], ["Sr", 0.7412, 0.5081, 0.8267], ["Sr", 0.5045, 0.6797, 0.8339], ["O", 0.0438, 0.4191, 0.7399], ["Sr", 0.8448, 0.7109, 0.6589], ["O", 0.3308, 0.6954, 0.9663], ["O", 0.4921, 0.9939, 0.5651], ["O", 0.398, 0.0242, 0.7927], ["Sr", 0.2567, 0.3115, 0.8149], ["Ta", 0.5072, 0.4836, 0.8863], ["O", 0.9073, 0.7583, 0.7236], ["Sr", 0.5482, 0.9368, 0.7628], ["O", 0.8205, 0.1711, 0.967], ["O", 0.4533, 0.4406, 0.5652], ["O", 0.0304, 0.0524, 0.5651], ["O", 0.0314, 0.282, 0.8009], ["Sr", 0.9505, 0.1197, 0.6544], ["O", 0.6703, 0.35, 0.9674], ["Sr", 0.6716, 0.6384, 0.9417], ["O", 0.0319, 0.9839, 0.7856], ["O", 0.3711, 0.9402, 0.8457], ["Sr", 0.1317, 0.7893, 0.9522]]}, "structure_after_r2scan": {"lattice_angstrom": [[9.228, 5.328, 0.0], [-9.228, 5.328, 0.0], [0.0, 0.0, 51.352]], "sites_fractional": [["Si", 0.007, 0.5031, 0.5361], ["Si", 0.1634, 0.8373, 0.5362], ["Si", 0.0002, 0.0056, 0.5347], ["Si", 0.1689, 0.3369, 0.5255], ["Si", 0.3371, 0.6701, 0.5348], ["Si", 0.3361, 0.1681, 0.5245], ["Si", 0.4912, 0.488, 0.5349], ["Si", 0.6691, 0.8336, 0.535], ["Si", 0.5031, 0.9968, 0.5337], ["Si", 0.6633, 0.3255, 0.5353], ["Si", 0.8279, 0.6605, 0.5363], ["Si", 0.8318, 0.1648, 0.5345], ["C", 0.1689, 0.6714, 0.5229], ["C", 0.3328, 0.9989, 0.5216], ["C", 0.168, 0.168, 0.5199], ["C", 0.3346, 0.5023, 0.5207], ["C", 0.5023, 0.8323, 0.5212], ["C", 0.503, 0.333, 0.5202], ["C", 0.6616, 0.6604, 0.523], ["C", 0.8344, 0.0009, 0.5215], ["C", 0.6669, 0.1648, 0.5213], ["C", 0.8341, 0.4962, 0.5234], ["C", 0.9964, 0.8337, 0.5231], ["C", 0.0002, 0.3337, 0.5217], ["Si", 0.1664, 0.668, 0.4858], ["Si", 0.3334, 0.9987, 0.484], ["Si", 0.1657, 0.1659, 0.4827], ["Si", 0.3345, 0.5021, 0.4839], ["Si", 0.501, 0.8334, 0.4851], ["Si", 0.5024, 0.3345, 0.4836], ["Si", 0.6657, 0.6656, 0.4859], ["Si", 0.8322, 0.9988, 0.4852], ["Si", 0.6671, 0.1659, 0.4851], ["Si", 0.834, 0.4995, 0.486], ["Si", 0.9978, 0.832, 0.4859], ["Si", 0.9992, 0.3338, 0.4842], ["C", 0.1667, 0.5, 0.4725], ["C", 0.3333, 0.8333, 0.4725], ["C", 0.1667, 1.0, 0.4725], ["C", 0.3333, 0.3333, 0.4725], ["C", 0.5, 0.6667, 0.4725], ["C", 0.5, 0.1667, 0.4725], ["C", 0.6667, 0.5, 0.4725], ["C", 0.8333, 0.8333, 0.4725], ["C", 0.6667, 1.0, 0.4725], ["C", 0.8333, 0.3333, 0.4725], ["C", 0.0, 0.6667, 0.4725], ["C", 0.0, 0.1667, 0.4725], ["Si", 0.1667, 0.5, 0.4356], ["Si", 0.3333, 0.8333, 0.4356], ["Si", 0.1667, 1.0, 0.4356], ["Si", 0.3333, 0.3333, 0.4356], ["Si", 0.5, 0.6667, 0.4356], ["Si", 0.5, 0.1667, 0.4356], ["Si", 0.6667, 0.5, 0.4356], ["Si", 0.8333, 0.8333, 0.4356], ["Si", 0.6667, 1.0, 0.4356], ["Si", 0.8333, 0.3333, 0.4356], ["Si", 0.0, 0.6667, 0.4356], ["Si", 0.0, 0.1667, 0.4356], ["C", 0.1667, 0.6667, 0.4233], ["C", 0.3333, 0.0, 0.4233], ["C", 0.1667, 0.1667, 0.4233], ["C", 0.3333, 0.5, 0.4233], ["C", 0.5, 0.8333, 0.4233], ["C", 0.5, 0.3333, 0.4233], ["C", 0.6667, 0.6667, 0.4233], ["C", 0.8333, 0.0, 0.4233], ["C", 0.6667, 0.1667, 0.4233], ["C", 0.8333, 0.5, 0.4233], ["C", 0.0, 0.8333, 0.4233], ["C", 0.0, 0.3333, 0.4233], ["Si", 0.1667, 0.6667, 0.3866], ["Si", 0.3333, 0.0, 0.3866], ["Si", 0.1667, 0.1667, 0.3866], ["Si", 0.3333, 0.5, 0.3866], ["Si", 0.5, 0.8333, 0.3866], ["Si", 0.5, 0.3333, 0.3866], ["Si", 0.6667, 0.6667, 0.3866], ["Si", 0.8333, 0.0, 0.3866], ["Si", 0.6667, 0.1667, 0.3866], ["Si", 0.8333, 0.5, 0.3866], ["Si", 0.0, 0.8333, 0.3866], ["Si", 0.0, 0.3333, 0.3866], ["C", 1.0, 0.5, 0.3744], ["C", 0.1667, 0.8333, 0.3744], ["C", 0.0, 0.0, 0.3744], ["C", 0.1667, 0.3333, 0.3744], ["C", 0.3333, 0.6667, 0.3744], ["C", 0.3333, 0.1667, 0.3744], ["C", 0.5, 0.5, 0.3744], ["C", 0.6667, 0.8333, 0.3744], ["C", 0.5, 1.0, 0.3744], ["C", 0.6667, 0.3333, 0.3744], ["C", 0.8333, 0.6667, 0.3744], ["C", 0.8333, 0.1667, 0.3744], ["Si", 1.0, 0.5, 0.3375], ["Si", 0.1667, 0.8333, 0.3375], ["Si", 0.0, 0.0, 0.3375], ["Si", 0.1667, 0.3333, 0.3375], ["Si", 0.3333, 0.6667, 0.3375], ["Si", 0.3333, 0.1667, 0.3375], ["Si", 0.5, 0.5, 0.3375], ["Si", 0.6667, 0.8333, 0.3375], ["Si", 0.5, 1.0, 0.3375], ["Si", 0.6667, 0.3333, 0.3375], ["Si", 0.8333, 0.6667, 0.3375], ["Si", 0.8333, 0.1667, 0.3375], ["C", 0.1667, 0.6667, 0.3253], ["C", 0.3333, 0.0, 0.3253], ["C", 0.1667, 0.1667, 0.3253], ["C", 0.3333, 0.5, 0.3253], ["C", 0.5, 0.8333, 0.3253], ["C", 0.5, 0.3333, 0.3253], ["C", 0.6667, 0.6667, 0.3253], ["C", 0.8333, 0.0, 0.3253], ["C", 0.6667, 0.1667, 0.3253], ["C", 0.8333, 0.5, 0.3253], ["C", 0.0, 0.8333, 0.3253], ["C", 0.0, 0.3333, 0.3253], ["H", 0.1667, 0.6667, 0.3044], ["H", 0.3333, 0.0, 0.3044], ["H", 0.1667, 0.1667, 0.3044], ["H", 0.3333, 0.5, 0.3044], ["H", 0.5, 0.8333, 0.3044], ["H", 0.5, 0.3333, 0.3044], ["H", 0.6667, 0.6667, 0.3044], ["H", 0.8333, 0.0, 0.3044], ["H", 0.6667, 0.1667, 0.3044], ["H", 0.8333, 0.5, 0.3044], ["H", 0.0, 0.8333, 0.3044], ["H", 0.0, 0.3333, 0.3044], ["Si", 0.9988, 0.4974, 0.9974], ["Si", 0.164, 0.8315, 0.0105], ["Si", 0.0121, 0.9965, 0.9993], ["Si", 0.1621, 0.3299, 0.9992], ["Si", 0.3367, 0.6733, 0.9979], ["Si", 0.3317, 0.168, 0.0082], ["Si", 0.4919, 0.4958, 0.9978], ["Si", 0.6701, 0.8368, 0.9965], ["Si", 0.4965, 0.0055, 0.9994], ["Si", 0.6705, 0.3354, 0.9986], ["Si", 0.8343, 0.6634, 0.9985], ["Si", 0.8299, 0.1671, 0.9985], ["C", 0.1671, 0.6657, 0.012], ["C", 0.3307, 0.0002, 0.0146], ["C", 0.1662, 0.1673, 0.0136], ["C", 0.33, 0.5013, 0.011], ["C", 0.503, 0.8385, 0.0107], ["C", 0.5009, 0.3338, 0.0119], ["C", 0.6645, 0.6648, 0.0099], ["C", 0.8397, 0.0006, 0.01], ["C", 0.6646, 0.1671, 0.0121], ["C", 0.8352, 0.4997, 0.0117], ["C", 0.9964, 0.8289, 0.014], ["C", 0.998, 0.333, 0.0116], ["Si", 0.1661, 0.6644, 0.0495], ["Si", 0.3341, 0.0004, 0.0513], ["Si", 0.1656, 0.1673, 0.05], ["Si", 0.3332, 0.5012, 0.048], ["Si", 0.5021, 0.8344, 0.0478], ["Si", 0.501, 0.3345, 0.0494], ["Si", 0.6656, 0.6662, 0.0475], ["Si", 0.8344, 0.0, 0.0476], ["Si", 0.6674, 0.1667, 0.0484], ["Si", 0.8336, 0.499, 0.0482], ["Si", 0.9972, 0.8318, 0.0503], ["Si", 0.9989, 0.3334, 0.0481], ["C", 0.1667, 0.5, 0.0612], ["C", 0.3333, 0.8333, 0.0612], ["C", 0.1667, 1.0, 0.0612], ["C", 0.3333, 0.3333, 0.0612], ["C", 0.5, 0.6667, 0.0612], ["C", 0.5, 0.1667, 0.0612], ["C", 0.6667, 0.5, 0.0612], ["C", 0.8333, 0.8333, 0.0612], ["C", 0.6667, 1.0, 0.0612], ["C", 0.8333, 0.3333, 0.0612], ["C", 0.0, 0.6667, 0.0612], ["C", 0.0, 0.1667, 0.0612], ["Si", 0.1667, 0.5, 0.0981], ["Si", 0.3333, 0.8333, 0.0981], ["Si", 0.1667, 1.0, 0.0981], ["Si", 0.3333, 0.3333, 0.0981], ["Si", 0.5, 0.6667, 0.0981], ["Si", 0.5, 0.1667, 0.0981], ["Si", 0.6667, 0.5, 0.0981], ["Si", 0.8333, 0.8333, 0.0981], ["Si", 0.6667, 1.0, 0.0981], ["Si", 0.8333, 0.3333, 0.0981], ["Si", 0.0, 0.6667, 0.0981], ["Si", 0.0, 0.1667, 0.0981], ["C", 0.1667, 0.6667, 0.1103], ["C", 0.3333, 0.0, 0.1103], ["C", 0.1667, 0.1667, 0.1103], ["C", 0.3333, 0.5, 0.1103], ["C", 0.5, 0.8333, 0.1103], ["C", 0.5, 0.3333, 0.1103], ["C", 0.6667, 0.6667, 0.1103], ["C", 0.8333, 0.0, 0.1103], ["C", 0.6667, 0.1667, 0.1103], ["C", 0.8333, 0.5, 0.1103], ["C", 0.0, 0.8333, 0.1103], ["C", 0.0, 0.3333, 0.1103], ["Si", 0.1667, 0.6667, 0.1471], ["Si", 0.3333, 0.0, 0.1471], ["Si", 0.1667, 0.1667, 0.1471], ["Si", 0.3333, 0.5, 0.1471], ["Si", 0.5, 0.8333, 0.1471], ["Si", 0.5, 0.3333, 0.1471], ["Si", 0.6667, 0.6667, 0.1471], ["Si", 0.8333, 0.0, 0.1471], ["Si", 0.6667, 0.1667, 0.1471], ["Si", 0.8333, 0.5, 0.1471], ["Si", 0.0, 0.8333, 0.1471], ["Si", 0.0, 0.3333, 0.1471], ["C", 1.0, 0.5, 0.1592], ["C", 0.1667, 0.8333, 0.1592], ["C", 0.0, 0.0, 0.1592], ["C", 0.1667, 0.3333, 0.1592], ["C", 0.3333, 0.6667, 0.1592], ["C", 0.3333, 0.1667, 0.1592], ["C", 0.5, 0.5, 0.1592], ["C", 0.6667, 0.8333, 0.1592], ["C", 0.5, 1.0, 0.1592], ["C", 0.6667, 0.3333, 0.1592], ["C", 0.8333, 0.6667, 0.1592], ["C", 0.8333, 0.1667, 0.1592], ["Si", 1.0, 0.5, 0.1961], ["Si", 0.1667, 0.8333, 0.1961], ["Si", 0.0, 0.0, 0.1961], ["Si", 0.1667, 0.3333, 0.1961], ["Si", 0.3333, 0.6667, 0.1961], ["Si", 0.3333, 0.1667, 0.1961], ["Si", 0.5, 0.5, 0.1961], ["Si", 0.6667, 0.8333, 0.1961], ["Si", 0.5, 1.0, 0.1961], ["Si", 0.6667, 0.3333, 0.1961], ["Si", 0.8333, 0.6667, 0.1961], ["Si", 0.8333, 0.1667, 0.1961], ["C", 0.1667, 0.6667, 0.2084], ["C", 0.3333, 0.0, 0.2084], ["C", 0.1667, 0.1667, 0.2084], ["C", 0.3333, 0.5, 0.2084], ["C", 0.5, 0.8333, 0.2084], ["C", 0.5, 0.3333, 0.2084], ["C", 0.6667, 0.6667, 0.2084], ["C", 0.8333, 0.0, 0.2084], ["C", 0.6667, 0.1667, 0.2084], ["C", 0.8333, 0.5, 0.2084], ["C", 0.0, 0.8333, 0.2084], ["C", 0.0, 0.3333, 0.2084], ["H", 0.1667, 0.6667, 0.2292], ["H", 0.3333, 0.0, 0.2292], ["H", 0.1667, 0.1667, 0.2292], ["H", 0.3333, 0.5, 0.2292], ["H", 0.5, 0.8333, 0.2292], ["H", 0.5, 0.3333, 0.2292], ["H", 0.6667, 0.6667, 0.2292], ["H", 0.8333, 0.0, 0.2292], ["H", 0.6667, 0.1667, 0.2292], ["H", 0.8333, 0.5, 0.2292], ["H", 0.0, 0.8333, 0.2292], ["H", 0.0, 0.3333, 0.2292], ["O", 0.5789, 0.5152, 0.7438], ["Sr", 0.6686, 0.0198, 0.596], ["Sr", 0.0549, 0.4672, 0.7877], ["O", 0.5812, 0.1296, 0.9154], ["Sr", 0.3883, 0.115, 0.5839], ["Sr", 0.3768, 0.0455, 0.8879], ["O", 0.0607, 0.9886, 0.9697], ["Sr", 0.5716, 0.3998, 0.6998], ["O", 0.0162, 0.5107, 0.9661], ["O", 0.0976, 0.075, 0.7256], ["O", 0.7201, 0.9511, 0.747], ["Sr", 0.2519, 0.0245, 0.6459], ["O", 0.3421, 0.2592, 0.8989], ["O", 0.3167, 0.5343, 0.7964], ["O", 0.8757, 0.907, 0.6863], ["O", 0.8414, 0.1798, 0.5655], ["O", 0.4584, 0.5879, 0.9067], ["O", 0.5798, 0.9176, 0.8166], ["O", 0.9727, 0.663, 0.6245], ["O", 0.632, 0.3049, 0.5662], ["Sr", 0.6253, 0.177, 0.6545], ["O", 0.4719, 0.4709, 0.9667], ["O", 0.4023, 0.6252, 0.7456], ["Sr", 0.123, 0.2275, 0.8791], ["O", 0.4649, 0.0296, 0.7382], ["O", 0.1296, 0.1309, 0.6228], ["O", 0.3476, 0.6606, 0.5657], ["Sr", 0.9547, 0.0978, 0.9445], ["O", 0.3298, 0.4138, 0.857], ["Sr", 0.2297, 0.4822, 0.9376], ["O", 0.7804, 0.3767, 0.6877], ["Ta", 0.4415, 0.5072, 0.7693], ["Sr", 0.51, 0.7677, 0.6534], ["O", 0.1671, 0.6018, 0.6956], ["O", 0.8617, 0.6807, 0.9677], ["O", 0.0262, 0.4987, 0.5674], ["O", 0.553, 0.5876, 0.6753], ["O", 0.436, 0.0023, 0.6204], ["Sr", 0.702, 0.1316, 0.7197], ["Sr", 0.0324, 0.4799, 0.6568], ["Sr", 0.8304, 0.4538, 0.5945], ["O", 0.4412, 0.2427, 0.6633], ["O", 0.8546, 0.2479, 0.6248], ["Sr", 0.522, 0.6381, 0.5924], ["O", 0.5726, 0.969, 0.6828], ["Ta", 0.4627, 0.001, 0.8236], ["O", 0.1496, 0.2987, 0.9686], ["O", 0.9254, 0.6037, 0.8028], ["O", 0.4524, 0.0192, 0.97], ["O", 0.0681, 0.0475, 0.8447], ["Sr", 0.0563, 0.2687, 0.5916], ["O", 0.173, 0.8643, 0.5674], ["O", 0.7282, 0.8301, 0.6262], ["Sr", 0.4989, 0.8996, 0.9364], ["O", 0.2668, 0.8626, 0.918], ["Sr", 0.4603, 0.2324, 0.9417], ["Sr", 0.3213, 0.3798, 0.6491], ["O", 0.6241, 0.4507, 0.9089], ["Sr", 0.0906, 0.8528, 0.822], ["Sr", 0.8128, 0.3251, 0.9324], ["O", 0.5531, 0.196, 0.8316], ["Sr", 0.2689, 0.0526, 0.7572], ["Sr", 0.9404, 0.8562, 0.5954], ["Sr", 0.8332, 0.7046, 0.7693], ["Sr", 0.8611, 0.0055, 0.8204], ["O", 0.6804, 0.8426, 0.5663], ["O", 0.8211, 0.6499, 0.5677], ["Sr", 0.9588, 0.5463, 0.72], ["O", 0.0172, 0.287, 0.914], ["O", 0.6189, 0.5617, 0.8586], ["Sr", 0.3175, 0.8539, 0.7044], ["O", 0.3173, 0.5826, 0.6248], ["O", 0.5927, 0.5819, 0.796], ["Ta", 0.0156, 0.892, 0.7093], ["O", 0.1102, 0.3149, 0.6724], ["O", 0.6735, 0.8426, 0.9648], ["O", 0.1143, 0.8248, 0.734], ["O", 0.3123, 0.305, 0.7692], ["Sr", 0.642, 0.7509, 0.7155], ["O", 0.1232, 0.879, 0.6816], ["Sr", 0.9661, 0.1226, 0.7599], ["Sr", 0.1899, 0.4128, 0.715], ["Sr", 0.2208, 0.7158, 0.5979], ["Sr", 0.6963, 0.4613, 0.8253], ["Sr", 0.4705, 0.6396, 0.8336], ["O", 0.9827, 0.3577, 0.7435], ["Sr", 0.8097, 0.7012, 0.6571], ["O", 0.3286, 0.6888, 0.9668], ["O", 0.4915, 0.9903, 0.5647], ["O", 0.3387, 0.9573, 0.7954], ["Sr", 0.2203, 0.2662, 0.8162], ["Ta", 0.4849, 0.4572, 0.8868], ["O", 0.8451, 0.7062, 0.719], ["Sr", 0.4907, 0.8653, 0.767], ["O", 0.8163, 0.1684, 0.9674], ["O", 0.4493, 0.4402, 0.5648], ["O", 0.0319, 0.0526, 0.5649], ["O", 0.9932, 0.2375, 0.804], ["Sr", 0.9308, 0.0955, 0.6537], ["O", 0.6686, 0.3462, 0.9677], ["Sr", 0.6634, 0.6352, 0.9411], ["O", 0.9901, 0.9404, 0.7884], ["O", 0.3293, 0.8957, 0.8487], ["Sr", 0.1226, 0.7785, 0.953]]}, "definitions": "The barrier for holes is the channel's valence edge less the insulator's, and that for electrons is the insulator's conduction edge less the channel's. By our own rule, the glass's valence edge passes over one filled level for every 20 anions, which in oxides usually puts it 0.2 to 0.7 eV under the highest, and with nitrogen can put it further. Its conduction edge passes over up to as many empty levels that are spread over fewer than ten atoms.", "run_times": ["r²SCAN and HSE06 on the channel's crystal (8 atoms): 8 s on 16 vCPUs (Intel Xeon).", "melt, quench and vibrations of the glass with PET-MAD, 6 runs (96 atoms): 1,428 to 1,767 s each on 4 vCPUs (AMD EPYC).", "r²SCAN relaxation of the glass in the DFT code, 6 runs (96 atoms): 435 to 819 s each on 16 vCPUs (Intel Xeon).", "levels of the glass in the DFT code, once with HSE06 and twice with dielectric-dependent PBE0, 6 runs (96 atoms): 365 to 717 s each on 16 vCPUs (Intel Xeon).", "melt and quench of the insulator on the channel with PET-MAD, 10 runs (272 atoms): 841 to 1,869 s each on 16 vCPUs (AMD EPYC, Intel Xeon).", "r²SCAN relaxation of the stack in the DFT code, 10 runs (368 atoms): 264 to 881 s each on 16 vCPUs (Intel Xeon)."]}